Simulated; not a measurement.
{"formula": "Ca2Mg2Zn15", "space_group": "R-3m", "property": "orbital make-up of the electronic states", "method": {"name": "r²SCAN, with Löwdin's projections of the states", "program": "our DFT code", "known_error": "In our tests on 61 crystals, our DFT code and VASP agreed within 0.05 eV on a centre and 1 point on a share nine times in ten, but another choice of orbitals often changes a share by 10 to 60% of itself, and typically moves a centre by 0.1 eV, or by 0.3 for an early metal's d and 0.7 for a metal's p."}, "notes": ["Our DFT code projects the states on free atoms' orbitals, made orthogonal by Löwdin's method, and our own script averages over energy, so counts and shares are approximate.", "A shell's centre is the mean energy of the middle 80% of its filled states, over all its element's atoms, and its marks are the means around their 10% and 90% points. Its count includes its share of the bonds, so a formally empty shell has one too.", "In our tests against measurement (in arXiv:1505.05245 and arXiv:2007.11150), r²SCAN put the d states of Zn and Cd 1.6 to 3.2 eV too high.", "Energies are from the Fermi level, and states are counted down to −17 eV. A shell may have gaps between its marks, so its centre is a mean and needn't be a level. Weight in a distant band can pull a mark far out, and the centre too.", "Densities of states are of both spins, and are converged to about 5%, except beside narrow peaks and in dips. Those at the Fermi level are averaged over about 0.1 eV, so beside a steep edge they take in its tail.", "The empty d shell of Ca is projected on for the shares, and not for the counts.", "The d shell of Ca is wide enough to take in part of the neighbours' states, so its weight at the Fermi level can be too high."], "caution": "Some of these results are doubtful; see the notes after them.", "values": {"filled_shells": {"Zn 3d": {"electrons_per_atom": 10.0, "centre_eV": -7.71, "lower_mark_eV": -8.3, "upper_mark_eV": -7.2}}, "states_at_the_fermi_level_per_eV_per_atom": 0.33, "mean_states_per_eV_per_atom_in_ranges_from_the_fermi_level": {"−1.5 to 0 eV": 0.32, "−0.3 to 0 eV": 0.31, "0 to 0.3 eV": 0.27, "0 to 1.5 eV": 0.24}, "shares_at_the_fermi_level_percent": {"Ca 3d": 21, "Zn 3d": 2, "the rest": 77}, "states_at_the_fermi_level_per_eV_per_atom_of_its_element": {"Ca 3d": 0.67, "Zn 3d": 0.008}}, "structure": {"cell": {"a": 9.07, "c": 13.144}, "sites": [["Ca", "6c", 0, 0, 0.3454], ["Mg", "6c", 0, 0, 0.1057], ["Zn", "9d", 0.5, 0, 0.5], ["Zn", "18f", 0.297, 0, 0], ["Zn", "18h", 0.1623, 0.8377, 0.4858]], "relaxed_in": "r²SCAN", "starting_structure": "a calculated one from the Alexandria database"}, "ground_state": {"method": "r²SCAN", "program": "our DFT code", "energy_above_hull_meV_per_atom": 29, "magnetic_order": "none"}, "notes_on_the_results": {"notes": ["Within 1.5 eV of the Fermi level the density of states, per eV and atom and averaged over about 0.1 eV, is highest (0.37) at −1.45 eV. Within 1.5 eV of the Fermi level it is lowest (0.19) at +1.00 eV.", "The rest of the states lies in shells that aren't named, such as most elements' outer s, or in no orbital, as between the atoms. At the Fermi level it is so large that the named shells are a poor description. Most metals' empty p shells aren't projected on, so their neighbours' counts and shares take in part of that weight."]}, "run_times": {"this_property": ["Our DFT code, r²SCAN single point with density of states, 2 runs (19 atoms, 6×6×6 k-mesh, 10×10×10 k-mesh for the density of states): 34 to 38 s each on 16 vCPUs.", "Of these, the runs added for the analysis of the shells (methods run: r²SCAN) used 10 vCPU-minutes.", "Of these, the runs added for the analysis of the Fermi level (methods run: r²SCAN) used 9.1 vCPU-minutes.", "A calculation may also rest on runs that weren't added for it."]}}